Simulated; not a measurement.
{"formula": "La2ScIn2", "space_group": "Immm", "property": "relaxed structure and formation energy", "method": {"name": "r²SCAN", "program": "dft", "known_error": "On alloys and other crystals with few anions or none in our tests, it missed measured formation enthalpies by 0.05 eV per atom and volumes by 1.5% on average. Its competing phases and elements may have used any of our builds. Put on one zero, their energies agreed within 0.13 meV per atom in nine of ten, but about one magnetic run in fifty ended in another state."}, "notes": ["A learned potential took the relaxation's first steps, and DFT finished it. No distortion of lower symmetry was looked for, except any that an order of spins or orbitals brings, so the crystal may be unstable against one.", "The hull is built from a list of measured and predicted phases of these elements, in the same method. Most of those were relaxed by a learned potential and then loosely by DFT, which in a few left the potential's cell as it was.", "In our tests the cohesive energies of 22 transition metals missed by 0.4 eV per atom on average, and a compound carries its elements' errors in proportion.", "The states at the Fermi level are averaged over about 0.1 eV.", "The formation energy is relative to double hcp La, hcp Sc (ferromagnetic in r²SCAN, unlike the real metal; the moments lower that metal by about 40 meV per Sc atom) and tetragonal In.", "Our list of phases has no other structure of this formula, so none was compared.", "r²SCAN can give a metal moments that are too large, or that the real one lacks, and can choose the wrong order."], "values": {"formation_energy_eV_per_atom": -0.5, "energy_above_hull_meV_per_atom": 60, "cohesive_energy_eV_per_atom": 3.84, "band_gap_eV": 0.0, "states_at_fermi_level_per_eV_per_atom": 0.9, "unenhanced_sommerfeld_coefficient_mJ_per_K2_per_mol_of_atoms": 2.12, "density_g_per_cm3": 5.81, "volume_Å3_per_atom": 31.57, "magnetic_order": "ferromagnetic", "kind_of_order_is_decided_in_this_method": true, "net_moment_μB_per_formula_unit": 1.5, "dimensions_of_bonding": 3, "is_polar": false, "nearest_neighbours_Å": {"Sc–In": 2.98, "La–In": 3.44}, "neighbours": {"La": "6 In (4 at 3.44 and 2 at 3.53 Å), 4 Sc (2 at 3.83 and 2 at 3.89 Å) and 5 La (1 at 4.02 and 4 at 4.20 Å)", "Sc": "4 In at 2.98 Å and 8 La (4 at 3.83 and 4 at 3.89 Å) [icosahedron]", "In": "2 Sc at 2.98 Å, 1 In at 3.02 Å and 6 La (4 at 3.44 and 2 at 3.53 Å)"}, "lowest_mixture_of_other_formulas": [{"formula": "La5In3", "space_group": "I4/mcm", "share_of_atoms": 0.4, "formation_energy_eV_per_atom": -0.547, "structure_is_by_analogy": true}, {"formula": "LaIn", "space_group": "I4/mmm", "share_of_atoms": 0.3, "formation_energy_eV_per_atom": -0.66, "structure_is_from": "our own calculations"}, {"formula": "Sc2In", "space_group": "P6_3/mmc", "share_of_atoms": 0.3, "formation_energy_eV_per_atom": -0.477, "structure_is_from": "the Materials Project"}], "energy_above_that_mixture_meV_per_atom": 60}, "structure": {"cell": {"a": 4.706, "b": 6.666, "c": 10.065}, "sites": [["La", "4i", 0, 0, 0.3003], ["Sc", "2b", 0, 0.5, 0.5], ["In", "4g", 0, 0.2733, 0]], "relaxed_in": "r²SCAN", "before_relaxation": {"source": "a calculated one from the Alexandria database", "space_group": "Immm", "cell": {"a": 4.942, "b": 6.851, "c": 9.026}, "sites": [["La", "4i", 0, 0, 0.3151], ["Sc", "2b", 0, 0.5, 0.5], ["In", "4g", 0, 0.2665, 0]]}}, "run_times": {"relaxation_and_ground_state": ["The learned potential PET-MAD, first guess at the structure, which DFT may not use (5 atoms): 13 s on 4 vCPUs (AMD EPYC).", "r²SCAN single point, 15 runs: from 10 s (5 atoms, 288 k-points, light settings) to 65 s (10 atoms, 144 k-points, spin-polarised, light settings) on 4 vCPUs (Intel Xeon), summing to 8.1 min.", "r²SCAN single point, 9 runs (spin-polarised): from 6 s to 30 s (both of those: 10 atoms, 144 k-points, light settings) on 16 vCPUs, summing to 2.8 min.", "r²SCAN relaxation, 6 runs (spin-polarised): from 9 s (5 atoms, 256 k-points, 6 steps) to 66 s (20 atoms, 144 k-points, 3 steps) on 16 vCPUs, summing to 4.0 min.", "r²SCAN single point with band energies (5 atoms, 576 k-points, bands at 244 k-points, spin-polarised): 19 s on 16 vCPUs (Intel Xeon).", "Together these used 2.5 vCPU-hours."]}}